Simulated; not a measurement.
{"material": "amorphous SiO₂/largely crystalline HfO₂ with an oxide layer of 75% B and 25% La", "family": "dipole layers between amorphous silica and largely crystalline hafnia", "design": {"dopant": "B", "codopant": "La", "share": 25}, "added_cations_1e14_per_cm2": {"B": 5.44, "La": 1.81}, "method": "Learned potentials made this structure. NEP89 quenched the two films, and PET-MAD relaxed them, and then, with every mass set to 25 u, melted the middle of the stack at 5000 K, held it at 3200 K for 4.5 ps, cooled it to 1400 K in 9 ps and then to 100 K, and relaxed it. r²SCAN at 500 eV (PAW, Γ point, dipole correction) then relaxed it for up to 12 steps, towards 0.12 eV/Å. Atoms tagged 0 stayed where the potentials put them, and those tagged 2 moved as one body. The undoped stacks' and crystalline oxides' values were calculated beforehand in the DFT code, with the same PAW files. A threshold shift is the vacuum step of a blank, which is the same stack with a layer of HfO₂, less this stack's.", "check_against_measurements": "This method missed its check: for six elements, differences between mean shifts were 0.32 V off, where 0.25 was allowed and predicting no change gives 0.44. That supports a large change's direction, and not its size. The other quantities are unchecked.", "limits": "There is no silicon channel, gate metal or fixed charge, and the layer was put at the interface by hand. The potentials have no explicit long-range electrostatics. PET-MAD's energies favour large dipoles more than r²SCAN's do, so it probably exaggerates differences between layers. The slab's free faces can set its gap. The melt's height is fixed by an assumed volume for each oxide, which the added thickness mostly repeats.", "note": "This is one small glass. Its step scatters from glass to glass by 0.6 to 1.2 V, depending on the layer, so only the mean of many is a prediction. A state's shares are as the DFT code divides it among the atoms, and another division would give other shares.", "zero_of_the_shifts": "The blank only adds HfO₂ to HfO₂, which should shift nothing, yet its vacuum step lies 0.26 ± 0.05 V from that of the stack with no layer, for an unknown cause. So the zero of these shifts is unsure by about that much, and those from the blank were mostly more negative than the measured ones.", "threshold_shift_of_all_cells_V": {"mean": -0.348, "standard_error": 0.078, "cells": 126, "mean_from_the_stack_with_no_layer": -0.085}, "r2SCAN": {"vacuum_step_hafnia_less_silica_eV": -1.202, "slab_gap_eV": 4.261, "highest_filled_state_shares": {"O": 0.95, "Si": 0.0, "Hf": 0.03, "La": 0.0, "B": 0.02}, "lowest_empty_state_shares": {"O": 0.4, "Si": 0.0, "Hf": 0.59, "La": 0.0, "B": 0.01}, "threshold_shift_V": 0.195, "largest_force_left_eV_per_angstrom": 0.116, "dopants": {"B": {"effective_coordination_number": 2.85, "oxygen_bond_angstrom": 1.367, "share_of_its_oxygens_on_Si": 0.18, "share_of_its_oxygens_on_Hf": 0.71}, "La": {"effective_coordination_number": 4.61, "oxygen_bond_angstrom": 2.399, "share_of_its_oxygens_on_Si": 0.42, "share_of_its_oxygens_on_Hf": 0.58}}, "Si_O_Si_bridges": 43, "oxygens_on_one_Si": 10, "O_O_bonds": 0}, "structure_from_the_learned_potentials": {"cell_angstrom": [10.5, 10.5, 29.0], "elements": "O Si O Si O O O O O O Si O Si O O O O Si O Si O O O Si O O Si O O O O Si Si Si O O Si O Si O O O O O O O Si Si Si O Si O Si Si O Si O O O O Si O Si Si O O O O O O Si O O Hf O O Hf Hf Hf Hf O Hf O O Hf O Hf Hf Hf Hf O Hf O O O Hf O O Hf Hf O O O O O O O O O O O Hf Hf O O O O O Hf O Hf Hf O Hf Hf O O O Hf O O O O O O O Hf O O O O O O O O La O O O B O B La O O B B B O O O O O B", "tags": "01110011101001001010010001100110000011100011000111010000011110111111101121121222211212222111122112211222212212121121222121121112222112111112121111111111111111111111", "positions_angstrom": [[3.092, 1.121, 7.725], [0.014, 8.842, 11.68], [5.57, 5.701, 9.461], [5.977, 8.639, 11.024], [2.183, 6.984, 5.933], [3.866, 6.94, 7.974], [1.817, 2.222, 9.686], [10.136, 7.824, 10.457], [2.821, 0.814, 11.694], [9.058, 6.115, 8.643], [2.848, 9.84, 10.955], [5.565, 9.463, 7.566], [1.804, 0.98, 8.69], [0.435, 5.385, 10.397], [3.583, 2.873, 5.91], [0.832, 9.074, 6.572], [7.772, 1.537, 10.523], [8.568, 6.41, 7.132], [2.206, 10.108, 9.486], [7.041, 9.083, 8.128], [3.903, 4.361, 8.208], [2.116, 8.733, 20.007], [1.005, 6.893, 8.245], [4.42, 4.039, 6.693], [9.868, 6.897, 6.243], [6.282, 7.068, 11.475], [10.124, 5.423, 17.079], [9.535, 0.22, 5.564], [8.294, 2.97, 8.193], [1.642, 3.454, 11.787], [4.354, 9.093, 11.014], [8.001, 0.454, 6.096], [0.483, 0.132, 6.298], [3.167, 1.306, 6.119], [6.786, 10.088, 5.359], [8.024, 4.979, 6.51], [4.969, 3.176, 12.411], [9.751, 3.103, 10.529], [10.35, 4.174, 14.369], [7.524, 7.674, 7.374], [7.779, 2.079, 5.918], [0.487, 0.898, 7.745], [6.836, 8.813, 9.665], [9.303, 2.986, 14.629], [7.997, 10.326, 7.626], [5.934, 3.531, 6.9], [3.774, 6.914, 6.33], [8.261, 3.012, 9.876], [2.615, 2.322, 11.086], [1.66, 8.993, 11.659], [7.532, 3.424, 6.842], [5.557, 4.698, 12.129], [3.947, 5.738, 9.081], [5.308, 9.598, 5.969], [4.627, 8.132, 5.618], [0.841, 7.464, 6.721], [4.285, 0.281, 5.552], [7.468, 4.34, 10.492], [5.415, 6.882, 15.161], [10.305, 8.482, 13.254], [8.052, 0.34, 11.623], [4.343, 5.45, 5.865], [10.424, 6.575, 9.44], [6.288, 5.473, 10.86], [9.506, 10.134, 11.407], [10.1, 4.622, 12.793], [4.144, 2.869, 11.032], [3.182, 5.872, 10.471], [8.052, 0.934, 13.2], [1.712, 0.873, 5.487], [0.176, 4.127, 11.366], [6.461, 9.842, 17.308], [3.684, 3.243, 21.635], [8.512, 6.835, 19.467], [1.436, 3.903, 14.532], [8.884, 8.489, 23.589], [3.461, 10.154, 19.269], [10.181, 3.238, 23.217], [2.27, 8.491, 22.116], [4.933, 3.239, 23.219], [6.404, 10.239, 21.827], [9.166, 1.096, 15.105], [7.487, 1.461, 19.99], [8.933, 6.738, 21.632], [0.167, 10.224, 19.6], [8.884, 1.491, 23.589], [10.181, 6.738, 23.217], [10.182, 10.238, 23.218], [7.518, 1.489, 22.114], [5.111, 0.801, 16.707], [10.051, 4.081, 18.065], [8.496, 3.056, 19.154], [5.06, 0.89, 18.797], [8.933, 10.237, 21.632], [3.635, 8.492, 23.593], [3.055, 3.208, 15.553], [3.485, 3.237, 19.232], [3.634, 4.995, 23.593], [2.268, 4.992, 22.118], [1.448, 3.023, 18.993], [1.015, 6.15, 17.427], [0.825, 4.989, 23.64], [3.634, 1.492, 23.592], [8.884, 4.99, 23.59], [1.156, 6.741, 21.828], [10.284, 7.88, 19.49], [8.934, 3.239, 21.631], [6.078, 8.488, 23.637], [3.625, 9.944, 17.253], [6.406, 3.238, 21.828], [3.462, 1.148, 15.438], [4.932, 10.238, 23.218], [1.564, 6.794, 19.195], [6.067, 2.07, 12.784], [6.077, 1.488, 23.64], [4.996, 2.891, 16.647], [1.155, 3.239, 21.83], [1.156, 10.241, 21.829], [7.519, 4.989, 22.114], [10.244, 1.814, 19.469], [2.268, 1.49, 22.118], [5.016, 6.815, 19.705], [5.02, 8.916, 19.755], [7.518, 8.489, 22.114], [6.705, 10.179, 19.302], [8.907, 6.427, 17.501], [6.536, 1.068, 14.996], [3.684, 10.24, 21.634], [4.932, 6.738, 23.218], [6.404, 6.738, 21.827], [3.684, 6.742, 21.633], [8.028, 4.919, 19.991], [1.495, 8.796, 14.98], [0.826, 8.489, 23.641], [7.575, 8.49, 20.121], [2.123, 1.139, 19.949], [1.897, 10.366, 16.052], [1.627, 4.945, 19.993], [7.034, 3.357, 17.818], [0.826, 1.488, 23.641], [1.919, 2.757, 17.137], [6.077, 4.988, 23.639], [4.949, 4.827, 20.272], [0.558, 0.914, 15.063], [3.469, 6.813, 18.616], [3.018, 5.593, 12.849], [6.8, 9.785, 11.87], [6.034, 5.024, 16.436], [8.867, 9.713, 16.137], [6.033, 3.759, 17.01], [1.495, 6.869, 13.624], [4.124, 3.777, 20.235], [7.142, 7.679, 16.389], [1.073, 10.18, 17.891], [6.585, 6.898, 18.497], [6.761, 1.365, 13.721], [0.947, 8.036, 13.99], [5.037, 5.683, 15.669], [3.819, 5.116, 15.45], [3.89, 3.333, 13.562], [8.83, 10.011, 18.569], [9.915, 5.293, 15.472], [8.783, 1.359, 17.081], [8.805, 10.486, 17.273]]}, "structure_after_r2SCAN": {"cell_angstrom": [10.5, 10.5, 29.0], "elements": "O Si O Si O O O O O O Si O Si O O O O Si O Si O O O Si O O Si O O O O Si Si Si O O Si O Si O O O O O O O Si Si Si O Si O Si Si O Si O O O O Si O Si Si O O O O O O Si O O Hf O O Hf Hf Hf Hf O Hf O O Hf O Hf Hf Hf Hf O Hf O O O Hf O O Hf Hf O O O O O O O O O O O Hf Hf O O O O O Hf O Hf Hf O Hf Hf O O O Hf O O O O O O O Hf O O O O O O O O La O O O B O B La O O B B B O O O O O B", "tags": "01110011101001001010010001100110000011100011000111010000011110111111101121121222211212222111122112211222212212121121222121121112222112111112121111111111111111111111", "positions_angstrom": [[3.092, 1.121, 7.725], [-0.01, 8.862, 11.643], [5.568, 5.735, 9.446], [5.982, 8.654, 11.02], [2.183, 6.984, 5.933], [3.866, 6.94, 7.974], [1.782, 2.222, 9.675], [10.148, 7.762, 10.484], [2.845, 0.833, 11.669], [9.058, 6.115, 8.643], [2.852, 9.854, 10.945], [5.565, 9.463, 7.566], [1.804, 0.98, 8.69], [0.486, 5.294, 10.244], [3.583, 2.873, 5.91], [0.832, 9.074, 6.572], [7.716, 1.52, 10.427], [8.568, 6.41, 7.132], [2.222, 10.11, 9.471], [7.041, 9.083, 8.128], [3.903, 4.361, 8.208], [2.016, 9.106, 19.769], [1.005, 6.893, 8.245], [4.42, 4.039, 6.693], [9.868, 6.897, 6.243], [6.336, 7.093, 11.452], [10.055, 5.748, 16.852], [9.535, 0.22, 5.564], [8.294, 2.97, 8.193], [1.581, 3.416, 11.784], [4.354, 9.09, 11.021], [8.001, 0.454, 6.096], [0.483, 0.132, 6.298], [3.167, 1.306, 6.119], [6.786, 10.088, 5.359], [8.024, 4.979, 6.51], [4.905, 3.264, 12.309], [9.7, 3.072, 10.557], [10.299, 4.413, 14.217], [7.524, 7.674, 7.374], [7.779, 2.079, 5.918], [0.487, 0.898, 7.745], [6.845, 8.848, 9.668], [9.238, 3.234, 14.452], [7.997, 10.326, 7.626], [5.934, 3.531, 6.9], [3.774, 6.914, 6.33], [8.232, 3.01, 9.862], [2.587, 2.338, 11.069], [1.635, 9.032, 11.629], [7.532, 3.424, 6.842], [5.525, 4.767, 12.078], [3.947, 5.738, 9.081], [5.308, 9.598, 5.969], [4.627, 8.132, 5.618], [0.841, 7.464, 6.721], [4.285, 0.281, 5.552], [7.453, 4.349, 10.467], [5.318, 7.123, 14.867], [10.246, 8.588, 13.222], [8.03, 0.353, 11.539], [4.343, 5.45, 5.865], [10.432, 6.552, 9.423], [6.302, 5.508, 10.833], [9.473, 10.135, 11.297], [10.103, 4.825, 12.631], [4.091, 2.932, 10.935], [3.168, 5.913, 10.448], [8.032, 1.06, 13.062], [1.712, 0.873, 5.487], [0.171, 4.127, 11.294], [6.388, 10.117, 17.114], [3.589, 3.611, 21.388], [8.427, 7.183, 19.218], [1.378, 4.136, 14.424], [8.79, 8.857, 23.342], [3.4, 10.512, 19.082], [10.087, 3.606, 22.97], [2.175, 8.859, 21.87], [4.839, 3.607, 22.972], [6.31, 10.607, 21.58], [9.162, 1.341, 14.911], [7.399, 1.825, 19.754], [8.839, 7.106, 21.384], [0.08, 10.556, 19.395], [8.79, 1.859, 23.342], [10.086, 7.106, 22.97], [10.088, 10.606, 22.971], [7.424, 1.857, 21.867], [5.052, 1.056, 16.505], [10.006, 4.4, 17.823], [8.433, 3.389, 18.921], [4.999, 1.23, 18.573], [8.839, 10.605, 21.385], [3.541, 8.86, 23.346], [3.009, 3.411, 15.404], [3.398, 3.628, 18.985], [3.54, 5.363, 23.346], [2.174, 5.36, 21.871], [1.365, 3.35, 18.771], [0.942, 6.481, 17.19], [0.731, 5.357, 23.392], [3.54, 1.86, 23.345], [8.79, 5.358, 23.343], [1.062, 7.109, 21.581], [10.209, 8.198, 19.244], [8.84, 3.607, 21.384], [5.983, 8.856, 23.39], [3.554, 10.224, 17.088], [6.312, 3.606, 21.582], [3.414, 1.377, 15.24], [4.838, 10.606, 22.971], [1.503, 7.15, 18.94], [6.009, 2.149, 12.623], [5.982, 1.856, 23.393], [4.958, 3.155, 16.42], [1.061, 3.607, 21.583], [1.061, 10.609, 21.582], [7.425, 5.357, 21.867], [10.171, 2.153, 19.27], [2.174, 1.858, 21.871], [4.947, 7.184, 19.465], [4.943, 9.269, 19.569], [7.424, 8.857, 21.867], [6.637, 10.519, 19.091], [8.835, 6.748, 17.26], [6.507, 1.261, 14.846], [3.589, 10.608, 21.387], [4.838, 7.106, 22.97], [6.31, 7.106, 21.58], [3.59, 7.11, 21.386], [7.952, 5.271, 19.735], [1.446, 8.995, 14.915], [0.732, 8.857, 23.394], [7.472, 8.817, 19.882], [2.059, 1.512, 19.724], [1.841, 10.626, 15.889], [1.544, 5.316, 19.745], [6.998, 3.667, 17.561], [0.732, 1.856, 23.394], [1.849, 2.901, 16.954], [5.982, 5.356, 23.392], [4.864, 5.199, 20.049], [0.54, 1.139, 14.802], [3.409, 7.204, 18.368], [2.943, 5.736, 12.803], [6.801, 9.795, 11.876], [5.982, 5.302, 16.175], [8.798, 9.989, 15.96], [5.989, 4.041, 16.758], [1.449, 7.012, 13.636], [4.035, 4.153, 20.0], [7.06, 7.965, 16.108], [0.96, 10.514, 17.682], [6.498, 7.241, 18.231], [6.733, 1.501, 13.565], [0.903, 8.184, 13.97], [4.973, 5.929, 15.413], [3.759, 5.336, 15.238], [3.812, 3.434, 13.44], [8.745, 10.338, 18.384], [9.837, 5.573, 15.257], [8.76, 1.653, 16.875], [8.748, 10.785, 17.08]]}, "run_times": ["melt and quench of 2 cells with the learned potential PET-MAD, 64 runs (164 atoms): 2,804 to 8,060 s each on 4 vCPUs (AMD EPYC, Intel Xeon).", "r²SCAN relaxation, 128 runs (164 atoms): 140 to 1,223 s each on 16 vCPUs (AMD EPYC, Intel Xeon).", "HSE06 single point, 4 runs (164 atoms): 433 to 554 s each on 16 vCPUs (AMD EPYC)."]}